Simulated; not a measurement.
{"formula": "Pb5(PO4)3Br", "space_group": "P6_3/m", "property": "spin–orbit splittings at the band edges", "method": {"name": "r²SCAN with spin–orbit coupling", "program": "dft", "known_error": "In our tests on 11 semiconductors with no atom heavier than tellurium, r²SCAN's split-off energies were typically 5% under the measured ones (in Carrier and Wei, arXiv:cond-mat/0403409), while its gaps are usually too narrow, and its spin splittings have had only one test against measurement (Sakano et al., arXiv:1205.3005)."}, "notes": ["The bands, and so the gap, were made self-consistent with spin–orbit coupling, with no atom moved.", "The crystal has an inversion, which with time reversal keeps every level twofold, so no band's spins are split.", "Coordinates of k are in the reciprocal axes of the conventional cell.", "The remaining notes are on the crystal's structure and ground state.", "The gap in r²SCAN is typically 20 to 30% too narrow, by our tests.", "With spin–orbit coupling a gap in r²SCAN is usually too narrow, so it needn't be nearer the real one than the gap without."], "caution": "The crystal's structure or ground state is in some doubt; see the notes after the results.", "structure": {"cell": {"a": 10.145, "c": 7.323}, "sites": [["Pb", "4f", "1/3", "2/3", 0.0063], ["Pb", "6h", 0.265, 0.0129, 0.25], ["P", "6h", 0.4139, 0.3765, 0.25], ["O", "6h", 0.1345, 0.6465, 0.25], ["O", "6h", 0.5335, 0.1261, 0.25], ["O", "12i", 0.0919, 0.3643, 0.5798], ["Br", "2b", 0, 0, 0]], "relaxed_in": "r²SCAN", "starting_structure": "a calculated one from the Materials Cloud three-dimensional crystals database, as copied in the data set Massive Atomic Diversity"}, "values": {"r²SCAN_gap_without_the_coupling_eV": 3.71, "r²SCAN_gap_with_the_coupling_eV": 3.28, "valence_top_at": "near k = (0, 0, 0.38)", "conduction_bottom_at": "Γ", "valence_spin_splitting_meV": 0, "valence_spin_splitting_coefficient_α_eV_Å": 0, "conduction_spin_splitting_meV": 0, "conduction_spin_splitting_coefficient_α_eV_Å": 0}, "ground_state": {"method": "r²SCAN", "program": "dft", "energy_above_hull_meV_per_atom": 0, "magnetic_order": "none"}, "notes_on_the_results": {"notes": ["Without the coupling, neither edge is a threefold level that lies clear of the other bands, so no split-off energy is given.", "The remaining notes are on the crystal's structure and ground state.", "The ground state's band edges weren't searched for again with spin–orbit coupling, so its gap with that may be too wide."]}, "run_times": {"this_property": ["r²SCAN+SOC single point with band energies (42 atoms, 36 k-points, with a search for the band edges over many further k-points): 57 s on 16 vCPUs (AMD EPYC)."]}}